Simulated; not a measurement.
{"formula": "InIr2O6", "space_group": "P2_1/m", "property": "band gap", "method": {"name": "HSE06, without phonons or spin–orbit coupling", "program": "dft", "known_error": "We have no test on such magnets, and in our tests on 44 magnetic insulators of 3d metals HSE06 missed the measured gap by 0.7 eV on average."}, "notes": ["Whether the gap is direct is judged in the zone of the magnetic cell, which is twice as large as the crystal's primitive cell and folds its bands.", "In our tests on eight semiconductors of Ru or Ir, HSE06's gaps were 0.3 eV wider than measured on average, and r²SCAN's were the nearer in six.", "HSE06 with spin–orbit coupling isn't set up here for magnets.", "Spin–orbit coupling, which is left out, may change this gap.", "An atomic sphere holds only a third to three quarters of a 4d or 5d ion's spin.", "The remaining notes are on the crystal's structure and ground state.", "The ground state's band edges weren't searched for again with spin–orbit coupling, so its gap with that may be too wide. The ground state's two gaps alone don't show whether spin–orbit coupling has inverted the bands.", "r²SCAN can choose the wrong magnetic order, or give one to a crystal that really has none."], "caution": "Some of these results are doubtful; see the notes after them.", "structure": {"cell": {"a": 4.738, "b": 8.922, "c": 4.893, "beta": 90.66}, "sites": [["In", "2e", 0.0108, 0.25, 0.2085], ["Ir", "4f", 0.4977, 0.0781, 0.7201], ["O", "2e", 0.2744, 0.25, 0.5684], ["O", "2e", 0.7132, 0.25, 0.8717], ["O", "4f", 0.2382, 0.5794, 0.5864], ["O", "4f", 0.2855, 0.077, 0.0597]], "relaxed_in": "r²SCAN", "starting_structure": "a calculated one from the Alexandria database"}, "values": {"band_gap_eV": 0.63, "gap_type": "direct", "least_direct_gap_eV": 0.63, "band_gap_with_spin_orbit_eV": null, "sizes_of_the_largest_moments_within_atomic_spheres_μB": {"Ir": 0.22, "O": 0.12}}, "ground_state": {"method": "r²SCAN", "program": "dft", "energy_above_hull_meV_per_atom": 88, "band_gap_eV": 0.11, "band_gap_with_spin_orbit_eV": 0.1, "magnetic_order": "antiferromagnetic"}, "notes_on_the_results": {"notes": ["HSE06 can hold up moments and open a false gap in a compound of a 4d or 5d metal that is really a metal, as many ruthenates and molybdates are.", "The remaining notes are on the crystal's structure and ground state.", "The crystal's relaxation began in space group P-31m with 9 atoms in the primitive cell, and didn't keep that symmetry.", "The pattern of the opposed spins is in doubt, since the order that was lowest in rougher runs seems to lack a change of structure by which the ground state gained.", "Against the structure on which the magnetic orders were first compared, the lowest one's relaxation strains the crystal by up to 2.8% and shifts atoms by up to 0.21 Å."]}, "run_times": {"this_property": ["HSE06 single point with band energies, 2 runs (36 atoms, 3×3×3 k-mesh, bands at 7 k-points, spin-polarised): 77 s to 3.9 min each on 32 vCPUs (Intel Xeon).", "PBEsol+U single point, 6 runs (36 atoms, 8 k-points, spin-polarised): 14 to 28 s each on 4 vCPUs, summing to 1.9 min.", "PBEsol+U search for the lowest filling of the orbitals (36 atoms, 8 k-points, spin-polarised, light settings): 2.0 min on 4 vCPUs (AMD EPYC 9R45).", "HSE06 single point with band energies (36 atoms, 3×3×3 k-mesh, bands at 7 k-points, spin-polarised): 5.8 min on 32 vCPUs (AMD EPYC).", "Together these used 6.1 vCPU-hours."]}}